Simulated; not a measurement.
{"formula": "Fr2CuCr4O14·2H2O", "space_group": "P-1", "property": "orbital make-up of the electronic states", "method": {"name": "r²SCAN+U (U = 3 eV on Cu and 1 eV on Cr), with Löwdin's projections of the states", "program": "our DFT code", "known_error": "In our tests on eleven compounds of Cr to Ni, VASP's U, which acts on other orbitals than our DFT code's, gave the d states 1 to 9 points more of the valence edge, in one made the lowest empty state another band's, and moved the d states' centre up by up to 0.4 eV and the anion's p down by up to 0.6 in the five where those were compared, while another choice of orbitals often changes a share by 10 to 60% of itself."}, "notes": ["Our DFT code projects the states on free atoms' orbitals, made orthogonal by Löwdin's method, and our own script averages over energy, so counts and shares are approximate.", "A shell's centre is the mean energy of the middle 80% of its filled states, over all its element's atoms, and its marks are the means around their 10% and 90% points. Its count includes its share of the bonds, so a formally empty shell has one too.", "What a shell has below the lowest energy that is counted, as in the 2s bands of N, O and F, is left out, so its count can be short.", "Energies are from the valence-band top, and states are counted down to −12 eV. A shell may have gaps between its marks, so its centre is a mean and needn't be a level. Weight in a distant band can pull a mark far out, and the centre too.", "The U lowers the filled states of the shell that it acts on and raises the empty ones, so these figures depend on its size.", "The shares of the highest filled and the lowest empty state are means over any states that are degenerate with them. Those within 0.3 eV can differ, since a flatter band nearby can outweigh that state.", "The rest of the states lies in shells that aren't named, such as most elements' outer s, or in no orbital, as between the atoms. Most metals' empty p shells aren't projected on, so their neighbours' counts and shares take in part of that weight.", "The values leave out spin–orbit coupling.", "The remaining notes are on the crystal's structure and ground state.", "Nearly all the compounds of Fr from which the hull is built are copies of like elements' compounds, so a missing competing phase is likelier than usual.", "In our tests on ten oxides and oxychlorides of divalent Cu, the gap in r²SCAN with a U missed measured ones by 0.4 eV on average, and was from 1.0 too narrow to 0.4 too wide.", "r²SCAN+U can choose the wrong magnetic order, or give one to a crystal that really has none."], "caution": "The crystal's structure or ground state is in some doubt; see the notes after the results.", "structure": {"cell": {"a": 7.614, "b": 7.798, "c": 7.916, "alpha": 93.35, "beta": 117.85, "gamma": 97.71}, "sites": [["Fr", "2i", 0.2745, 0.6724, 0.7527], ["Cu", "1a", 0, 0, 0], ["Cr", "2i", 0.2524, 0.1598, 0.4743], ["Cr", "2i", 0.2939, 0.6439, 0.2483], ["O", "2i", 0.0935, 0.1471, 0.2424], ["O", "2i", 0.117, 0.5746, 0.2952], ["O", "2i", 0.1559, 0.2385, 0.598], ["O", "2i", 0.1835, 0.1623, 0.9466], ["O", "2i", 0.248, 0.8103, 0.1343], ["O", "2i", 0.3001, 0.9738, 0.5297], ["O", "2i", 0.3218, 0.4921, 0.1182], ["O", "2i", 0.4783, 0.2985, 0.5289], ["H", "2i", 0.215, 0.2823, 0.0137], ["H", "2i", 0.1441, 0.1755, 0.8118]], "relaxed_in": "r²SCAN+U (U = 3 eV on Cu and 1 eV on Cr)", "starting_structure": "a guess, made by putting other elements into another crystal's structure, with its cell estimated from like compounds, by learned potentials and a fit to DFT's volumes"}, "values": {"filled_shells": {"Cu 3d": {"electrons_per_atom": 9.1, "centre_eV": -2.93, "lower_mark_eV": -5.1, "upper_mark_eV": -0.9}, "Cr 3d": {"electrons_per_atom": 3.9, "centre_eV": -3.58, "lower_mark_eV": -4.7, "upper_mark_eV": -2.4}, "O 2p": {"electrons_per_atom": 4.7, "centre_eV": -2.32, "lower_mark_eV": -5.0, "upper_mark_eV": -0.5}, "H 1s": {"electrons_per_atom": 0.3, "centre_eV": -6.94, "lower_mark_eV": -7.5, "upper_mark_eV": -4.1}}, "shares_within_0.3_eV_of_the_valence_band_top_percent": {"O 2p": 89, "Cu 3d": 9, "Cr 3d": 1, "the rest": 2}, "shares_within_0.3_eV_of_the_conduction_band_bottom_percent": {"Cu 3d": 48, "O 2p": 24, "Cr 3d": 21, "the rest": 6}, "shares_of_the_highest_filled_state_percent": {"O 2p": 79, "Cu 3d": 19, "Cr 3d": 1, "the rest": 2}, "shares_of_the_lowest_empty_state_percent": {"Cu 3d": 46, "O 2p": 24, "Cr 3d": 23, "the rest": 7}, "other_spins_edge_below_the_valence_band_top_eV": 0.05, "other_spins_edge_above_the_conduction_band_bottom_eV": 0.35, "top_and_bottom_have_opposite_spins": false}, "ground_state": {"method": "r²SCAN+U", "program": "our DFT code", "energy_above_hull_meV_per_atom": 0, "magnetic_order": "ferromagnetic", "kind_of_order_is_decided_in_this_method": false}, "notes_on_the_results": {"notes": ["The remaining notes are on the crystal's structure and ground state.", "The crystal's relaxation moved far from the starting structure.", "The magnetic order is undecided, since the lowest states are too close to rank with confidence. The spins lie 7.6 Å or more apart and hardly couple, so they would be paramagnetic at all but the lowest temperatures.", "The electrons with a U may settle in several states, and this is the lowest that a search found in this cell."]}, "run_times": {"this_property": ["Our DFT code, r²SCAN+U single point with density of states (27 atoms, 4×4×4 k-mesh, 576-point k-mesh for the density of states, spin-polarised): 6.4 min on 16 vCPUs (Intel Xeon)."]}}